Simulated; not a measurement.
{"formula": "Ni5Ir", "space_group": "P-62m", "property": "magnetocrystalline anisotropy and orbital moments", "method": {"name": "r²SCAN with spin–orbit coupling, in the projected form, by second variation, summed by tetrahedra, without the spins' canting", "program": "dft", "known_error": "On 20 ferromagnetic metals in our tests, given their measured structures and orders, it had the measured easy direction for 16 and the anisotropy constant within a factor of two for 10, but another order can reverse its sign. r²SCAN has no unique form for spins that can tilt. On 60 random magnets with small cells, in the DFT code but with smearing, older PAW data and coarser k-meshes, the spin–orbit part in its multicollinear form, which we trust less, differed from the projected form's by a median of 21%, and had the other sign for 6."}, "notes": ["With so heavy an element, second variation can be a third off a self-consistent result.", "The anisotropy is for 0 K, and includes the dipolar energy. We haven't tested the orbital moments against measurements.", "An element's sites are numbered as they come in the structure.", "The remaining notes are on the crystal's structure and ground state.", "The magnetic orders were compared without spin–orbit coupling, which is strong on Ir, and can change which is lowest.", "r²SCAN can give a metal moments that are too large, or that the real one lacks, and can choose the wrong order."], "values": {"anisotropy_constant_MJ_per_m3": -13.5, "anisotropy_energy_meV_per_magnetic_atom": -0.95, "easy_plane_at_right_angles_to": "c", "direction_is_clear_of_the_k_point_error": true, "field_that_turns_it_out_of_the_plane_T": 42, "spin_magnetisation_T": 0.8, "orbital_moments_μB": {"spins along c": {"Ni1": 0.06, "Ni2": 0.051, "Ir": 0.103}, "spins along a": {"Ni1": 0.051, "Ni2": 0.051, "Ir": 0.145}}}, "structure": {"cell": {"a": 4.356, "c": 4.116}, "sites": [["Ni", "2c", "1/3", "2/3", 0], ["Ni", "3g", 0.3398, 0, 0.5], ["Ir", "1a", 0, 0, 0]], "relaxed_in": "r²SCAN", "starting_structure": "a calculated one from the Alexandria database"}, "ground_state": {"method": "r²SCAN", "program": "dft", "energy_above_hull_meV_per_atom": 27, "magnetic_order": "ferromagnetic"}, "notes_on_the_results": {"notes": ["Spin–orbit coupling is added to the collinear state by second variation. In r²SCAN the spin moments within atomic spheres are Ni1 0.74, Ni2 0.88, Ir 0.84 μB. The magnetic atoms are taken to be those of Ni1, Ni2 and Ir.", "The spins lie in the plane at right angles to c. Along c they cost 0.95 meV per magnetic atom more, so K = −13.53 MJ/m³, to within about 0.55 from the k-points and how they are summed.", "In meV per magnetic atom, the energy along a less that along c is made of −0.87 from spin–orbit coupling in second variation with smearing, −0.08 from removing the smearing and +0.00 from the dipolar fields between the atoms (without a sample's shape). Half the change in each element's spin–orbit energy is Ni +0.02, Ir −0.80. That splits what two elements cause together equally between them, and would add up to the first part if second order were exact.", "Orbital moments are means over a site's atoms, projected on orthogonalised (Löwdin) atomic orbitals, in second variation, and positive where parallel to the atom's spin.", "As a magnet it has no easy axis, and so no magnetic hardness.", "The dipolar part is summed over the spin density of the run without spin–orbit coupling. It leaves out each atom's field on itself, taking an atom to be all the points that lie nearest to it.", "In its projected form, r²SCAN sees the spin density only along the direction that is being tested, so a tilt of the spins away from that direction has no exchange field. Symmetry lets the spins cant when they lie along some of these directions. The projected form leaves out the energy of that canting, which can exceed the whole anisotropy, and reverse its sign.", "The finest k-mesh has 19,683 points. The directions' energies are summed on it by tetrahedra, which have no smearing but converge more slowly with the k-mesh. The density, the spin and orbital moments and the elements' shares have a Gaussian smearing of 0.1 eV. The PAW data and the cutoff, of 627 eV, are the defaults of the DFT code.", "The remaining notes are on the crystal's structure and ground state.", "Another structure of this formula, one from Alexandria in space group C2/m, lies 13 meV per atom below the crystal."]}, "run_times": {"this_property": ["r²SCAN single point (6 atoms, 9×9×9 k-mesh, spin-polarised): 21 s on 4 vCPUs (Intel Xeon).", "NumPy and SciPy, dipolar sum over the spin density: 3 s on 4 vCPUs (Intel Xeon).", "r²SCAN single point with force-theorem magnetic anisotropy, continued from the converged state, 2 runs (6 atoms, 9×9×9 k-mesh, spin-polarised): 3.4 min (18×18×18 k-mesh for the non-self-consistent bands) and 7.2 min (27×27×27 k-mesh for the non-self-consistent bands) on 4 vCPUs (Intel Xeon).", "Together these used 44 vCPU-minutes."]}}